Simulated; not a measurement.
{"formula": "CaTaIr2", "space_group": "P4/mmm", "property": "relaxed structure and formation energy", "method": {"name": "r²SCAN", "program": "dft", "known_error": "On alloys and other crystals with few anions or none in our tests, it missed measured formation enthalpies by 0.05 eV per atom and volumes by 1.5% on average. Its competing phases and elements may have used any of our builds. Put on one zero, their energies agreed within 0.13 meV per atom in nine of ten, but about one magnetic run in fifty ended in another state."}, "notes": ["A learned potential took the relaxation's first steps, and DFT finished it. No distortion of lower symmetry was looked for, except any that an order of spins or orbitals brings, so the crystal may be unstable against one.", "The values with spin–orbit coupling rest on a further run, with no atom moved. All the others leave it out.", "The hull is built from a list of measured and predicted phases of these elements, in the same method. Most of those were relaxed by a learned potential and then loosely by DFT, which in a few left the potential's cell as it was.", "In our tests the cohesive energies of 22 transition metals missed by 0.4 eV per atom on average, and a compound carries its elements' errors in proportion.", "The states at the Fermi level are averaged over about 0.1 eV.", "The formation energy is relative to fcc Ca, bcc Ta and fcc Ir.", "Our list of phases has no other structure of this formula, so none was compared."], "values": {"formation_energy_eV_per_atom": -0.56, "energy_above_hull_meV_per_atom": 71, "cohesive_energy_eV_per_atom": 6.63, "band_gap_eV": 0.0, "states_at_fermi_level_per_eV_per_atom": 0.51, "unenhanced_sommerfeld_coefficient_mJ_per_K2_per_mol_of_atoms": 1.2, "density_g_per_cm3": 13.72, "volume_Å3_per_atom": 18.32, "magnetic_order": "none", "formation_energy_with_spin_orbit_eV_per_atom": -0.555, "band_gap_with_spin_orbit_eV": 0.0, "states_at_fermi_level_with_spin_orbit_per_eV_per_atom": 0.53, "dimensions_of_bonding": 3, "is_polar": false, "nearest_neighbours_Å": {"Ta–Ir": 2.68, "Ca–Ca": 3.13}, "neighbours": {"Ca": "4 Ca at 3.13 Å and 8 Ir at 3.14 Å [cuboctahedron]", "Ta": "8 Ir at 2.68 Å and 4 Ta at 3.13 Å [distorted cuboctahedron]", "Ir": "4 Ta at 2.68 Å, 5 Ir (1 at 3.02 and 4 at 3.13 Å) and 4 Ca at 3.14 Å"}, "shortest_distances_of_other_pairs_Å": {"Ca–Ta": 3.74}, "lowest_mixture_of_other_formulas": [{"formula": "Ca2TaIr3", "space_group": "P6_3/mmc", "share_of_atoms": 0.6, "formation_energy_eV_per_atom": -0.618, "structure_is_by_analogy": true}, {"formula": "CaTa2Ir2", "space_group": "I4/mmm", "share_of_atoms": 0.25, "formation_energy_eV_per_atom": -0.604, "structure_is_from": "OQMD"}, {"formula": "TaIr2", "space_group": "I4_1/amd", "share_of_atoms": 0.15, "formation_energy_eV_per_atom": -0.723, "structure_is_from": "our own calculations"}], "energy_above_that_mixture_meV_per_atom": 71}, "structure": {"cell": {"a": 3.131, "c": 7.473}, "sites": [["Ca", "1a", 0, 0, 0], ["Ta", "1b", 0, 0, 0.5], ["Ir", "2h", 0.5, 0.5, 0.2977]], "relaxed_in": "r²SCAN", "before_relaxation": {"source": "a calculated one from the Alexandria database", "space_group": "P4/mmm", "cell": {"a": 3.142, "c": 7.544}, "sites": [["Ca", "1a", 0, 0, 0], ["Ta", "1b", 0, 0, 0.5], ["Ir", "2h", 0.5, 0.5, 0.2958]]}}, "notes_on_the_results": {"notes": ["No lower state came from starting with parallel or opposed spins."]}, "run_times": {"relaxation_and_ground_state": ["The learned potential PET-MAD, first guess at the structure, which DFT may not use (4 atoms): 10 s on 4 vCPUs (Intel Xeon).", "r²SCAN single point, 12 runs: from 5 s (4 atoms, 432 k-points, light settings) to 35 s (8 atoms, 256 k-points, spin-polarised, light settings) on 4 vCPUs (Intel Xeon), summing to 2.7 min.", "r²SCAN relaxation (4 atoms, 576 k-points, 4 steps): 8 s on 4 vCPUs (Intel Xeon).", "r²SCAN relaxation (4 atoms, 2,700 k-points, 4 steps): 10 s on 16 vCPUs (AMD EPYC).", "r²SCAN single point with band energies (4 atoms, 588 k-points, bands at 270 k-points): 18 s on 4 vCPUs (Intel Xeon).", "r²SCAN single point with density of states (4 atoms, 2,000 k-points): 18 s on 4 vCPUs (Intel Xeon).", "r²SCAN+SOC single point with density of states (4 atoms, 2,000 k-points): 13 s on 16 vCPUs (AMD EPYC).", "Together these used 20 vCPU-minutes."]}}